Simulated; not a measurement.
{"material": "amorphous Sn₄₆In₂₇Zr₂₇ oxide", "nominal_atomic_percent": {"In": 9.42, "O": 65.1, "Sn": 16.06, "Zr": 9.42}, "how_its_cells_were_made": "The learned potential PET-MAD-S 1.6 cooled 6 melts of about 100 atoms (starting temperature 3700 to 4300 K) at 81 to 95 K/ps, with its pressure corrected to DFT's, to 45% of their starting temperature, and then to 300 K in a few ps. VASP, in r²SCAN+rVV10 without spin, then relaxed each glass's atoms and volume at 0 K. Springs kept the hot anions from pairing. So fast a quench leaves more disorder than a real glass has, and the composition may really crystallise or unmix.", "cell": "Number 6 of 6. One cell's values scatter about the glass's.", "atoms_in_the_cell": {"In": 8, "O": 64, "Sn": 16, "Zr": 10}, "structure": {"method": "A learned potential's quench, last relaxed in r²SCAN+rVV10 by our DFT code.", "cubic_cell_side_angstrom": 10.799, "positions_angstrom": {"In": [[2.44, 10.07, 0.2], [8.19, 10.5, 3.91], [8.97, 1.11, 8.87], [10.52, 1.88, 5.63], [3.07, 7.77, 2.86], [0.73, 7.32, 8.77], [1.48, 10.09, 4.65], [5.83, 4.9, 0.64]], "O": [[4.73, 6.41, 7.16], [1.48, 0.8, 6.1], [6.08, 2.93, 1.25], [1.09, 8.52, 3.32], [0.45, 0.09, 0.82], [1.55, 3.14, 10.37], [7.63, 4.41, 2.85], [10.41, 7.98, 0.83], [6.27, 8.96, 8.8], [1.9, 0.63, 3.09], [1.13, 5.3, 7.89], [10.28, 6.18, 4.32], [9.04, 9.58, 2.26], [6.91, 3.52, 5.28], [4.68, 6.78, 4.19], [9.67, 6.45, 9.36], [3.46, 9.21, 4.39], [4.46, 4.18, 5.89], [9.78, 8.01, 7.27], [1.72, 9.08, 6.56], [8.88, 8.48, 4.6], [8.39, 0.7, 0.05], [6.19, 9.79, 0.95], [3.78, 1.36, 4.8], [7.77, 7.91, 10.61], [9.56, 5.09, 6.72], [2.31, 6.38, 5.39], [7.13, 0.52, 8.0], [3.41, 3.66, 8.34], [8.48, 6.79, 2.41], [4.08, 9.67, 9.66], [10.24, 0.51, 4.06], [5.16, 0.86, 2.76], [5.0, 1.67, 7.08], [1.74, 3.11, 2.19], [10.59, 5.36, 1.45], [3.54, 8.55, 1.07], [2.75, 7.41, 8.16], [7.18, 6.29, 5.07], [1.94, 6.09, 10.3], [6.84, 3.87, 7.88], [3.82, 4.21, 0.15], [9.51, 3.34, 9.2], [10.45, 3.62, 4.54], [8.93, 1.89, 6.85], [4.57, 3.66, 3.18], [4.71, 9.7, 6.57], [1.03, 3.11, 6.81], [6.32, 9.2, 3.87], [0.24, 1.24, 8.63], [2.97, 1.04, 8.39], [2.6, 5.76, 2.56], [5.37, 1.4, 9.88], [7.76, 5.07, 10.53], [1.19, 9.32, 9.44], [5.1, 6.35, 9.94], [7.67, 1.3, 2.63], [9.37, 9.75, 9.19], [2.24, 3.71, 4.89], [6.75, 0.82, 5.05], [5.75, 6.79, 1.64], [9.76, 2.78, 1.85], [3.21, 1.19, 0.76], [7.5, 6.47, 7.61]], "Sn": [[8.47, 4.9, 8.56], [5.01, 10.55, 4.66], [1.82, 4.72, 0.97], [1.45, 10.59, 7.91], [8.98, 6.86, 5.87], [5.18, 10.75, 8.34], [6.94, 2.07, 6.69], [9.04, 6.45, 0.48], [6.14, 5.17, 6.43], [9.58, 9.83, 0.38], [0.61, 3.36, 8.7], [10.07, 7.94, 2.98], [3.58, 2.39, 9.97], [9.59, 4.43, 2.96], [0.31, 1.49, 2.26], [3.58, 5.05, 4.24]], "Zr": [[0.78, 4.98, 5.81], [3.51, 7.88, 6.36], [3.43, 1.94, 2.75], [5.39, 8.35, 10.7], [6.55, 2.79, 3.35], [8.1, 8.25, 8.66], [3.21, 2.51, 6.45], [6.6, 7.3, 3.35], [6.52, 0.93, 0.89], [3.53, 5.68, 8.94]]}}, "density": {"method": "The volume that VASP's r²SCAN+rVV10 gave after the learned potential's quench.", "known_error": "It was 4% from the measured density (root mean square) in 45 oxide glasses and dense films.", "g_per_cm3": 6.27}, "thermal_conductivity": {"method": "Calculated by the harmonic theory of Allen and Feldman, in r²SCAN+rVV10 without spin, by our plane-wave PAW DFT code. That relaxed the cell's atoms again at its volume, to 0.003 eV/Å, and found its force constants by perturbation theory, at 500 eV and Γ. They were interpolated to 4×4×4 wavevectors, with the long-ranged forces of the Born charges. A mode's diffusivity sums its couplings to the others by the heat flux, and we gave that sum's delta function a Gaussian's standard deviation of 1.1 meV, which is four spacings of the lower half of the modes. The modes have Bose–Einstein statistics, and the structure is frozen at every temperature. Anharmonicity, the long free paths of sound waves, any electrons' heat and a film's interfaces are left out.", "known_error": "It usually reads low, and it failed its check on films. For about 55 bulk oxide glasses at room temperature, it gave a median 0.8 of the measured value, and 0.65 to 1.1 for eight in ten. About a quarter of those were measured as diffusivities, which we multiplied by our own heat capacities. For 19 oxide and nitride films the median was 0.8 too, but that range was 0.5 to 1.6, and it predicted the changes between one laboratory's films no better than assuming none. In–Zn and In–Ga–Zn oxides read 0.45 to 0.75, and no oxide of Hf or Zr could be checked. Other temperatures are nearly unchecked, and the cold values can be much lower still, as Si₃N₄'s was at 100 K.", "at_300_k_w_per_m_k": 0.876, "along_x_y_and_z_at_300_k_w_per_m_k": [0.809, 0.913, 0.907], "by_temperature_w_per_m_k": {"100 K": 0.458, "150 K": 0.623, "200 K": 0.739, "250 K": 0.82, "300 K": 0.876, "400 K": 0.946, "500 K": 0.983, "600 K": 1.01}}, "dielectric_response": {"method": "Perturbation theory in r²SCAN+rVV10 by our DFT code, on a shifted 2×2×2 mesh, with the ions' part from the harmonic modes at Γ. One soft mode can dominate that part in a cell.", "known_error": "These weren't themselves checked against measurements. In 356 oxide cells both constants were a median 2% above those of a method in VASP, whose static constant erred by about 25% against measured oxides. That one was 1.6 to 1.8 times too high for five of nine films with much La or Zr, and only 0.4 to 0.6 of the four highest measured constants, those of Nb₂O₅, SrTa₂O₆, LaLuO₃ and a bismuth borate.", "electronic_dielectric_constant": 4.36, "static_dielectric_constant": 16.8, "mean_born_charges_e": {"In": 3.44, "O": -2.24, "Sn": 4.1, "Zr": 5.0}}, "run_times": ["r²SCAN+rVV10 relaxation, perturbation theory with a field and Allen–Feldman sums in our DFT code (98 atoms): 537 s on 16 vCPUs (AMD EPYC)."]}